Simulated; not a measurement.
{"formula": "BaMg6Bi4", "space_group": "I4/mmm", "property": "optical response and colour of a metal", "method": {"name": "r²SCAN+rVV10", "program": "dft", "known_error": "In our tests on 21 metals, its reflectance near 633 nm missed the measured one by 4 percentage points in the median, but by 19 to 28 in copper, TiN and AuAl₂, and in an earlier test by 38 in VN."}, "notes": ["The spectrum is that of independent particles, without local fields or spin–orbit coupling. The free electrons' damping isn't calculated, but taken as 0.1 eV. The transitions between bands are smeared by 0.1 eV, and their lifetimes, which would smooth peaks and dips, are left out.", "A reflectance is a flat surface's at normal incidence, and the colour is that of its mirror reflection in daylight. They and ε are means over polarisations. The film is free-standing and has that mean ε, and the sunlight is AM1.5G. The sphere is far smaller than the wavelength, and a value for a range is a mean over photon energy. The dip is the lowest clear local minimum from 390 to 750 nm, and its place is only rough.", "The lowest plasmon is taken as the first energy at which ε₁ rises through zero with an ε₂ under 2, or under 5 if that zero is sharp. The strongest peak of energy loss can lie far higher. Over 8 eV ε₁ often grazes zero, so the plasmon can be many eV wide, and another zero could have counted. Its energy hasn't been tested against measurement."], "values": {"unscreened_plasma_energy_of_free_electrons_eV": 2.85, "least_unscreened_plasma_energy_over_polarisations_eV": 2.63, "polarisation_of_plasmon_and_onset": "along c", "lowest_plasmon_eV": 11.19, "interband_onset_eV": null, "reflectance_percent": {"450 nm": 42, "550 nm": 45, "633 nm": 50, "650 nm": 50}, "permittivity_at_633_nm": {"ε1": 3.6, "ε2": 19}, "dip_in_reflectance": {"wavelength_nm": 460, "reflectance_percent": 42}, "interband_ε2": {"0.5 eV": 8.6, "0.75 eV": 4.6, "1 eV": 9.0, "1.25 eV": 13, "1.5 eV": 13, "2 eV": 18, "3 eV": 16, "5 eV": 6.5}, "colour_CIELAB": {"L*": 73, "a*": 3, "b*": 3, "C*": 5}, "sunlight_absorbed_by_an_opaque_piece_percent": 55, "daylight_through_a_10_nm_film_percent": 31, "width_of_hyperbolic_range_eV": 0.0, "absorption_of_a_small_sphere_in_water_um2_per_um3": {"400 to 700 nm": 12, "700 to 1350 nm": 3.5}, "mean_interband_ε2_from_800_to_2500_nm": 9.2}, "structure": {"cell": {"a": 4.672, "c": 30.162}, "sites": [["Ba", "2a", 0, 0, 0], ["Mg", "4d", 0, 0.5, 0.25], ["Mg", "8g", 0, 0.5, 0.1196], ["Bi", "4e", 0, 0, 0.1853], ["Bi", "4e", 0, 0, 0.439]], "relaxed_in": "r²SCAN+rVV10", "starting_structure": "a calculated one from the Alexandria database"}, "ground_state": {"method": "r²SCAN+rVV10", "program": "dft", "energy_above_hull_meV_per_atom": 117, "magnetic_order": "none"}, "notes_on_the_results": {"notes": ["The free electrons' plasma energy is 2.85 eV (2.6 across c and 3.2 along c). The plasmon is given for light polarised along c, where the crystal conducts best. That polarisation's ε₁ first rises through zero at 0.77 eV, but with an ε₂ of 8.0 that is too damped to count as a plasmon. The lowest zero that is sharp, or has little loss, is the plasmon at 11.19 eV.", "Up to 8 eV, the mean ε₂ of the transitions between bands has local peaks of 22 at 1.8 eV and 21 at 3.3 eV. For light polarised along c, the ε₂ of the transitions between bands is already over 1 at 0.3 eV, the lowest energy that is looked at, so no onset is given. A clear window, in which it stays under 1 just above the plasmon, is looked for only where the plasmon lies under 5 eV.", "At 633 nm, by axis, ε is 7.9 + 15i across c and −5.1 + 29i along c. Depending on the polarisation, it reflects 43% across c and 63% along c, a contrast of 19 points by the unrounded values.", "Between 0.5 and 5 eV, a small sphere of it in water absorbs with its most prominent peak at 0.67 eV, where its cross-section for each volume is 8.3 μm² per μm³ and ε is −1.5 + 6.0i for the polarisation that absorbs most. By 5 eV that cross-section has risen further, to 80. The sphere's plasmon needs ε₁ near −3.5 and a small ε₂.", "From 1.85 eV to 2.79 eV, ε₁ is negative for one polarisation and positive for another, and that is the widest of several such stretches. But to count as hyperbolic it has to be larger in size than ε₂ in both, and no such range is 0.05 eV wide. Within that stretch it comes nearest at 2.32 eV, where ε is 7.1 + 9.9i across c and −6.2 + 17i along c."]}, "run_times": {"this_property": ["r²SCAN+rVV10 single point with independent-particle optics (11 atoms, 243 k-points, 162 bands, k·p interpolation between the k-points): 2.7 min on 4 vCPUs (Intel Xeon)."]}}